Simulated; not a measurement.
{"material": "amorphous Nb₇₉Ti₂₁ oxide", "family": "optical oxide films and glasses", "design": {"base": "Nb", "second": "Ti", "second_percent": 21, "third": null, "third_percent": 0, "fourth": null, "fourth_percent": 0}, "nominal_atomic_percent": {"Nb": 23.27, "O": 70.54, "Ti": 6.19}, "method": "One cell of this glass, which learned potentials quenched from the melt and DFT then relaxed. One cell's values scatter about the glass's. Springs kept the hot anions from pairing. So fast a quench leaves more disorder than a real glass has, and the composition may really crystallise or unmix. VASP then calculated the cells in r²SCAN+rVV10 at one k-point, without spin. A cell counts as relaxed if no force is over 0.15 eV/Å. A learned potential proposes how the ions follow a strain or a field, and directions in which it slides are pinned. That can leave one cell's modulus a fifth too high. The moduli are Voigt's averages, an upper bound. Neighbours are counted within 1.32 times the cation's usual distance to its three nearest anions, and their means are over the cations. The mean bond length averages each kind of bond's median. The formation energy is from the elements' crystals and molecules, whose runs had their own cutoff and k-meshes, with no correction. The electrons' responses are plain r²SCAN's. The spectrum is of independent electrons on a finer mesh, with the empty bands raised by HSE06's shift. Tauc's line is fitted where α is 30,000 to 200,000 per cm, and no gap is given where it ends well below the cells' lowest transitions. The index is at 633 nm, from ε∞ in a finite field, with that spectrum's dispersion.", "check_against_measurements": {"summary": "Against measurements on dense films and bulk glasses of oxides and oxynitrides, this method's mean error, and its root-mean-square error in a change, were: density 1% low and 5% (45 cases); Young's modulus 18% low and 21% (29 cases); index 1% high and 3% (34 cases); dielectric constant κ 3% low and 37% (76 cases); Tauc gap 13% low and 23% (31 cases, and 1 with no value). Over amorphous materials of all sorts, they were 1% high and 2% for 50 bond lengths, and 1% high and 13% for 53 coordination numbers. No formation energy or thermal conductivity was compared.", "properties": {"density": {"bar": "met", "least_change_taken_as_resolved": "12%"}, "Young's modulus": {"bar": "missed, with an error in a change of 21% (23% among films), against a bar of 11% and 64% for predicting no change", "least_change_taken_as_resolved": "26%"}, "refractive index": {"bar": "missed, with an error in a change of 4.1% among films, against a bar of 3.5% and 19% for predicting no change", "least_change_taken_as_resolved": "7%"}, "dielectric constant κ": {"bar": "missed, with an error in a change of 37% (45% among films), against a bar of 15% and 90% for predicting no change", "least_change_taken_as_resolved": "57%"}, "Tauc gap": {"bar": "missed, with an error in a change of 23%, against a bar of 9% and 39% for predicting no change", "least_change_taken_as_resolved": "26%"}, "mean bond length": {"bar": "missed, with an error in a change of 2.7% among films, against a bar of 2% and 22% for predicting no change", "least_change_taken_as_resolved": "4%"}, "mean coordination number": {"bar": "missed, with an error in a change of 13% (15% among films), against a bar of 10% and 69% for predicting no change", "least_change_taken_as_resolved": "17%"}}}, "atoms_in_the_cell": {"Nb": 24, "O": 72, "Ti": 6}, "density_g_per_cm3": 4.313, "youngs_modulus_gpa": 70.344, "mean_coordination": 5.633, "mean_bond_length_angstrom": 1.964, "formation_energy_ev_per_atom": -2.911, "static_dielectric_constant": 28.297, "refractive_index": 2.246, "tauc_gap_ev": 4.052, "bulk_modulus_gpa": 65.022, "shear_modulus_gpa": 26.652, "electronic_dielectric_constant": 4.765, "hse06_gap_between_levels_at_gamma_ev": 4.121, "failures": [], "structure_from_the_learned_potential": {"cubic_cell_side_angstrom": 11.245, "positions_angstrom": {"Nb": [[0.019, 3.281, 1.194], [8.241, 4.787, 1.793], [10.567, 2.236, 7.663], [2.417, 7.511, 6.266], [3.982, 5.581, 3.835], [11.234, 9.108, 4.208], [5.799, 1.881, 1.27], [10.42, 6.094, 7.504], [7.887, 4.28, 5.653], [8.061, 0.645, 6.516], [6.822, 5.809, 9.279], [5.589, 8.371, 10.549], [9.33, 4.011, 9.916], [3.457, 1.218, 3.666], [1.029, 6.297, 10.677], [5.693, 6.887, 6.403], [8.26, 8.871, 6.672], [2.807, 1.599, 8.047], [0.571, 5.818, 3.035], [4.395, 9.629, 1.785], [4.323, 4.832, 0.156], [10.886, 1.409, 4.444], [4.47, 9.775, 7.384], [1.167, 9.034, 1.03]], "O": [[5.436, 4.257, 9.837], [3.865, 1.588, 5.59], [2.307, 1.351, 2.168], [1.377, 4.426, 1.804], [11.18, 2.833, 5.816], [8.348, 10.406, 7.758], [6.458, 8.508, 7.278], [9.532, 5.302, 6.06], [9.523, 7.747, 7.517], [8.663, 2.749, 6.356], [4.832, 2.202, 2.958], [6.801, 0.565, 2.126], [0.41, 11.017, 4.162], [7.596, 6.456, 2.261], [5.538, 6.362, 10.926], [6.973, 1.563, 7.755], [1.031, 6.97, 1.394], [5.518, 11.081, 6.757], [4.164, 3.022, 0.547], [6.851, 1.225, 5.016], [2.451, 6.596, 3.725], [0.826, 1.384, 8.212], [5.274, 6.476, 8.268], [3.783, 6.116, 6.026], [10.117, 5.033, 2.239], [9.393, 3.192, 0.511], [10.634, 4.091, 8.223], [8.026, 4.244, 3.823], [7.132, 5.686, 6.996], [3.327, 3.961, 4.366], [4.157, 10.785, 3.503], [4.978, 9.541, 9.204], [0.562, 6.272, 8.928], [1.586, 8.832, 5.137], [4.669, 2.298, 8.003], [4.413, 5.389, 1.989], [5.294, 8.397, 2.923], [4.399, 8.507, 5.914], [10.013, 0.726, 6.399], [11.019, 9.384, 2.167], [9.495, 2.141, 9.214], [6.801, 3.43, 1.551], [7.426, 7.677, 5.213], [2.277, 3.274, 7.136], [0.92, 2.149, 0.123], [2.76, 5.503, 10.638], [5.716, 6.17, 4.464], [3.027, 11.052, 7.518], [10.863, 2.377, 2.834], [7.212, 7.61, 9.712], [10.87, 7.266, 3.735], [0.783, 6.571, 6.498], [7.694, 10.304, 5.401], [11.002, 4.842, 10.905], [7.592, 3.834, 8.962], [4.292, 0.206, 0.906], [1.629, 10.7, 0.164], [9.918, 9.165, 5.415], [0.815, 8.199, 10.569], [6.266, 1.645, 10.631], [9.18, 0.684, 3.808], [9.015, 5.764, 9.009], [2.729, 8.349, 7.797], [7.817, 9.352, 3.062], [8.004, 5.154, 11.136], [6.067, 3.593, 5.911], [0.794, 4.757, 4.512], [1.673, 1.833, 4.543], [2.564, 9.206, 2.274], [3.878, 8.453, 0.294], [6.161, 9.43, 0.641], [2.981, 1.542, 9.842]], "Ti": [[7.626, 11.112, 3.634], [2.51, 0.989, 0.375], [5.501, 1.902, 6.233], [6.159, 2.597, 9.15], [6.963, 7.804, 3.405], [1.79, 3.442, 5.409]]}}, "structure_relaxed_by_dft": {"cubic_cell_side_angstrom": 11.22, "positions_angstrom": {"Nb": [[0.011, 3.276, 1.249], [8.184, 4.72, 1.771], [10.593, 2.214, 7.752], [2.393, 7.484, 6.214], [3.984, 5.58, 3.808], [11.194, 9.16, 4.181], [5.763, 1.828, 1.201], [10.387, 6.066, 7.476], [7.839, 4.291, 5.584], [8.14, 0.644, 6.321], [6.827, 5.8, 9.217], [5.505, 8.335, 10.548], [9.304, 4.037, 9.922], [3.455, 1.256, 3.665], [1.064, 6.258, 10.662], [5.638, 6.86, 6.4], [8.211, 8.841, 6.616], [2.863, 1.593, 8.031], [0.525, 5.833, 3.044], [4.388, 9.61, 1.85], [4.349, 4.766, 0.138], [10.877, 1.49, 4.537], [4.424, 9.725, 7.368], [1.239, 9.018, 1.026]], "O": [[5.492, 4.198, 9.804], [3.813, 1.602, 5.603], [2.295, 1.352, 2.191], [1.375, 4.366, 1.868], [0.017, 2.865, 5.93], [8.418, 10.421, 7.612], [6.409, 8.504, 7.25], [9.48, 5.286, 6.031], [9.527, 7.733, 7.417], [8.678, 2.73, 6.12], [4.841, 2.198, 2.943], [6.846, 0.601, 2.096], [0.4, 11.07, 4.164], [7.571, 6.438, 2.177], [5.479, 6.344, 10.884], [7.058, 1.524, 7.593], [1.045, 6.929, 1.409], [5.402, 11.072, 6.746], [4.115, 2.943, 0.52], [6.72, 1.2, 4.913], [2.445, 6.6, 3.76], [0.885, 1.44, 8.328], [5.196, 6.448, 8.227], [3.772, 6.078, 5.992], [10.089, 5.042, 2.257], [9.305, 3.253, 0.582], [10.602, 4.101, 8.246], [7.95, 4.235, 3.729], [7.126, 5.701, 7.029], [3.356, 3.947, 4.333], [4.192, 10.777, 3.51], [4.95, 9.519, 9.198], [0.531, 6.283, 8.944], [1.536, 8.839, 5.156], [4.738, 2.243, 7.992], [4.385, 5.346, 1.963], [5.236, 8.295, 2.948], [4.37, 8.471, 5.87], [10.114, 0.747, 6.478], [11.044, 9.379, 2.148], [9.507, 2.157, 9.303], [6.686, 3.476, 1.461], [7.423, 7.628, 5.172], [2.342, 3.291, 7.174], [0.904, 2.152, 0.137], [2.774, 5.401, 10.602], [5.742, 6.091, 4.466], [2.959, 11.015, 7.508], [10.723, 2.371, 2.882], [7.149, 7.599, 9.645], [10.844, 7.293, 3.764], [0.818, 6.476, 6.506], [7.478, 10.252, 5.377], [10.991, 4.809, 10.918], [7.642, 3.81, 8.821], [4.336, 0.222, 0.929], [1.685, 10.696, 0.197], [9.808, 9.244, 5.319], [0.92, 8.17, 10.556], [6.341, 1.625, 10.566], [9.07, 0.684, 4.148], [9.012, 5.802, 8.991], [2.699, 8.318, 7.758], [7.763, 9.316, 3.037], [7.931, 5.134, 11.026], [6.07, 3.594, 5.934], [0.795, 4.758, 4.517], [1.657, 1.935, 4.515], [2.572, 9.152, 2.352], [3.794, 8.472, 0.304], [6.115, 9.354, 0.693], [3.058, 1.497, 9.832]], "Ti": [[7.563, 11.058, 3.622], [2.516, 1.045, 0.374], [5.504, 1.865, 6.178], [6.254, 2.566, 9.065], [6.938, 7.731, 3.369], [1.84, 3.507, 5.448]]}}, "run_times": ["melt and quench on the learned potential PET-MAD-S 1.6 (with VASP's single points, to correct its pressure), 6 runs (98 to 102 atoms): 8,250 to 10,316 s each on 4 vCPUs (AMD EPYC, Intel Xeon).", "r²SCAN+rVV10 relaxation in VASP, 6 runs (98 to 102 atoms): 716 to 2,489 s each on 16 vCPUs (AMD EPYC, Intel Xeon).", "r²SCAN response to a field in VASP, 4 runs (98 to 102 atoms): 3,733 to 5,244 s each on 16 vCPUs (AMD EPYC).", "r²SCAN response to a field in VASP (again, by damped steps, as the Born charges had missed their sum rule), 2 runs (102 atoms): 3,082 to 5,556 s each on 16 vCPUs (AMD EPYC, Intel Xeon).", "r²SCAN+rVV10 force constants in VASP, 4 runs (98 to 102 atoms): 794 to 1,407 s each on 16 vCPUs (AMD EPYC).", "r²SCAN+rVV10 elastic constants in VASP, 6 runs (98 to 102 atoms): 1,064 to 1,826 s each on 16 vCPUs (AMD EPYC, Intel Xeon).", "HSE06 levels in VASP, 4 runs (98 to 102 atoms): 271 to 445 s each on 16 vCPUs (AMD EPYC, Intel Xeon).", "r²SCAN optical spectrum in VASP, 4 runs (98 to 102 atoms): 836 to 1,315 s each on 16 vCPUs (AMD EPYC)."]}